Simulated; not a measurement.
{"formula": "Cu2SiO3", "space_group": "Imm2", "property": "shifts of the vibrations at Γ with pressure", "method": {"name": "harmonic modes at Γ, from force constants by perturbation theory in r²SCAN, in cells with 2% less and more volume, with the shape and atoms relaxed", "program": "The DFT code, with our own scripts for the modes and their slopes", "known_error": "In our tests on 14 insulators without moments, half of 62 measured slopes, all under 10 cm⁻¹ per GPa, were met within 0.4, and nine in ten within 1.1."}, "notes": ["A Grüneisen parameter is −d ln ν/d ln V, and a slope is that times the frequency over the bulk modulus, both at zero pressure and 0 K.", "A line whose frequency is imaginary or zero is given no shift.", "Under 50 cm⁻¹ neither a Grüneisen parameter nor a slope counts as a value, since a small error in the forces can change them much.", "In our tests, two codes' Grüneisen parameters differed by up to 0.15 for lines above 170 cm⁻¹, and mostly by up to 0.4 for those from 90 to 150, and none under 90 was compared. For a line near 90 cm⁻¹ that pressure softens fast, they were −5.9 and −4.4.", "Polar modes are taken at their transverse frequencies.", "A negative frequency is an imaginary one.", "The remaining notes are on the crystal's structure and ground state.", "r²SCAN binds monovalent Cu in oxides too weakly against divalent Cu and the metal, by about 0.1 eV for each Cu atom in our test against measurement. So it makes Cu₂O unstable against CuO and Cu, though the real one is stable.", "r²SCAN puts Cu's and Ag's filled d levels too high, so such a compound's gap is typically 0.8 to 1.5 eV too narrow, and can close."], "caution": "Some of these results are doubtful; see the notes after them.", "structure": {"cell": {"a": 2.834, "b": 10.689, "c": 4.382}, "sites": [["Cu", "4d", 0, 0.278, 0], ["Si", "2a", 0, 0, 0.0418], ["O", "2b", 0, 0.5, 0.341], ["O", "4d", 0, 0.1264, 0.2458]], "relaxed_in": "r²SCAN", "starting_structure": "a guess, made by putting other elements into a known structure and scaling its cell"}, "values": {"highest_mode_slope_cm-1_per_GPa": null, "highest_mode_gruneisen_parameter": null, "least_gruneisen_parameter_of_modes_from_50_cm-1": null, "modes": [{"frequency_cm-1": -117, "symmetry": "B1", "allowed_in": "Raman and infrared", "gruneisen_parameter": null, "slope_cm-1_per_GPa": null, "kinetic_energy_and_motion": "O 42%, Cu 37%, Si 21%"}, {"frequency_cm-1": 37, "symmetry": "A2", "allowed_in": "Raman", "gruneisen_parameter": null, "slope_cm-1_per_GPa": null, "kinetic_energy_and_motion": "Cu 100%"}, {"frequency_cm-1": 111, "symmetry": "B2", "allowed_in": "Raman and infrared", "gruneisen_parameter": null, "slope_cm-1_per_GPa": null, "kinetic_energy_and_motion": "Cu 85%"}, {"frequency_cm-1": 112, "symmetry": "A1", "allowed_in": "Raman and infrared", "gruneisen_parameter": null, "slope_cm-1_per_GPa": null, "kinetic_energy_and_motion": "Cu 79%"}, {"frequency_cm-1": 226, "symmetry": "A1", "allowed_in": "Raman and infrared", "gruneisen_parameter": null, "slope_cm-1_per_GPa": null, "kinetic_energy_and_motion": "Cu 54%, O 24%, Si 22%"}, {"frequency_cm-1": 228, "symmetry": "B2", "allowed_in": "Raman and infrared", "gruneisen_parameter": null, "slope_cm-1_per_GPa": null, "kinetic_energy_and_motion": "O 75%, Cu 19%"}, {"frequency_cm-1": 303, "symmetry": "A2", "allowed_in": "Raman", "gruneisen_parameter": null, "slope_cm-1_per_GPa": null, "kinetic_energy_and_motion": "O 100%"}, {"frequency_cm-1": 327, "symmetry": "B1", "allowed_in": "Raman and infrared", "gruneisen_parameter": null, "slope_cm-1_per_GPa": null, "kinetic_energy_and_motion": "O 67%, Si 33%"}, {"frequency_cm-1": 378, "symmetry": "B2", "allowed_in": "Raman and infrared", "gruneisen_parameter": null, "slope_cm-1_per_GPa": null, "kinetic_energy_and_motion": "O 70%, Cu 28%"}, {"frequency_cm-1": 481, "symmetry": "A1", "allowed_in": "Raman and infrared", "gruneisen_parameter": null, "slope_cm-1_per_GPa": null, "kinetic_energy_and_motion": "O 91%"}, {"frequency_cm-1": 501, "symmetry": "B2", "allowed_in": "Raman and infrared", "gruneisen_parameter": null, "slope_cm-1_per_GPa": null, "kinetic_energy_and_motion": "O 64%, Si 30%"}, {"frequency_cm-1": 689, "symmetry": "A1", "allowed_in": "Raman and infrared", "gruneisen_parameter": null, "slope_cm-1_per_GPa": null, "kinetic_energy_and_motion": "O 74%, Si 26%"}, {"frequency_cm-1": 844, "symmetry": "B1", "allowed_in": "Raman and infrared", "gruneisen_parameter": null, "slope_cm-1_per_GPa": null, "kinetic_energy_and_motion": "O 68%, Si 32%; stretches Si–O"}, {"frequency_cm-1": 923, "symmetry": "A1", "allowed_in": "Raman and infrared", "gruneisen_parameter": null, "slope_cm-1_per_GPa": null, "kinetic_energy_and_motion": "O 74%, Si 26%; stretches Si–O"}, {"frequency_cm-1": 928, "symmetry": "B2", "allowed_in": "Raman and infrared", "gruneisen_parameter": null, "slope_cm-1_per_GPa": null, "kinetic_energy_and_motion": "O 58%, Si 42%; stretches Si–O"}], "bulk_modulus_GPa": 80, "percent_change_of_axes_for_1_percent_of_volume": {"a": 0.14, "b": 0.04, "c": 0.82}}, "ground_state": {"method": "r²SCAN", "program": "dft", "energy_above_hull_meV_per_atom": 231, "magnetic_order": "none"}, "notes_on_the_results": {"notes": ["The line at 37 cm⁻¹ would turn imaginary within the range of volume, so its slope holds only close to the relaxed crystal.", "An imaginary frequency means that in r²SCAN the crystal would distort along that vibration. Moving the atoms along the vibration at 117i cm⁻¹ would lower the space group to Cm.", "No shift counts as a value, since the structure is unstable as calculated.", "Its harmonic spectrum, by frozen waves, has a mode of 117i cm⁻¹ at Γ, so the crystal may distort at 0 K, and all of this is for the undistorted structure.", "The remaining notes are on the crystal's structure and ground state.", "The crystal's relaxation moved far from the starting structure."]}, "run_times": {"this_property": ["r²SCAN relaxation in a fixed cell, 6 runs (6 atoms, 588 k-points): from 17 s (2 steps) to 27 s (5 steps) on 4 vCPUs (AMD EPYC), summing to 2.2 min.", "r²SCAN DFPT Γ-point phonons with their ground state, 3 runs (6 atoms, 432 k-points): 10 to 16 s each on 16 vCPUs, summing to 36 s.", "Together these used 18 vCPU-minutes."]}}